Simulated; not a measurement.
{"formula": "Pd2HfAl", "space_group": "Fm-3m", "property": "relaxed structure and ground state", "method": {"name": "B3LYP", "program": "dft", "in_general": "The crystal is relaxed with density functional theory in a plane-wave PAW code, using B3LYP, a hybrid functional that was fitted to molecules, with a fifth of exact exchange, with spin. DFT starts from a learned potential's guess (PET-MAD or PET-OMat) where that lies near the starting structure, and from the starting structure too where the guess goes far. A few collinear magnetic orders are tried wherever a moment survives, and the relaxation keeps the starting symmetry unless such an order lowers it. All this is at 0 K, for perfectly ordered crystals, without zero-point energy, spin–orbit coupling, a Hubbard U or long-range dispersion forces. Here r²SCAN relaxes each crystal first and searches its magnetic orders. B3LYP then relaxes it again on a coarser k-mesh, and its energy is corrected to the usual mesh by the change that r²SCAN shows between the two. In HSE06, where we tested it, that leaves an error of about 2 meV per atom in an insulator, and up to 20 in a metal. Where both functionals give a crystal no moments and a gap of over 0.15 eV, and r²SCAN shows that the coarser mesh displaces its structure, that is corrected in the same way."}, "notes": ["B3LYP began from r²SCAN's result, and ran on a coarser k-mesh. Its energy is corrected to the usual mesh by the change that r²SCAN shows between the two, which in a metal leaves it uncertain by 5 to 20 meV per atom."], "values": {"volume_Å3_per_atom": 16.89, "density_g_per_cm3": 10.28, "formation_energy_eV_per_atom": -0.917, "band_gap_eV": 0.0, "magnetic_order": "none"}, "structure": {"cell": {"a": 6.466}, "sites": [["Pd", "8c", 0.25, 0.25, 0.25], ["Hf", "4a", 0, 0, 0], ["Al", "4b", 0.5, 0.5, 0.5]], "relaxed_in": "B3LYP", "starting_structure": "a calculated one from the Materials Project", "before_relaxation": {"space_group": "Fm-3m", "cell": {"a": 6.379}, "sites": [["Pd", "8c", 0.25, 0.25, 0.25], ["Hf", "4a", 0, 0, 0], ["Al", "4b", 0.5, 0.5, 0.5]]}}, "notes_on_the_results": {"notes": ["Relaxed Pd₂HfAl: space group Fm-3m, 4 atoms in the primitive cell, 16.89 Å³ per atom, 10.28 g/cm³", "Neighbours: Pd has 4 Hf at 2.80 Å, 4 Al at 2.80 Å and 6 Pd at 3.23 Å. Hf has 8 Pd at 2.80 Å and 6 Al at 3.23 Å. Al has 8 Pd at 2.80 Å and 6 Hf at 3.23 Å.", "Formation energy: −0.917 eV per atom, from fcc Pd (space group Fm-3m, ferromagnetic in the lowest state that our search found in B3LYP, unlike the real metal), hcp Hf (space group P6_3/mmc) and fcc Al (space group Fm-3m).", "Magnetism: no moments. No lower state with moments came from a search in r²SCAN, or from a start with high spins in B3LYP.", "r²SCAN had relaxed the crystal to 16.28 Å³ per atom.", "Band gap (B3LYP): none, so it is a metal."]}, "run_times": {"this_calculation": ["r²SCAN single point, 9 runs: from 3 s (4 atoms, 5×5×5 k-mesh, spin-polarised) to 9 s (4 atoms, 15×15×15 k-mesh) on 4 vCPUs, summing to 54 s.", "r²SCAN relaxation, 2 runs (4 atoms, 4 steps): 6 s (8×8×8 k-mesh) and 9 s (15×15×15 k-mesh) on 4 vCPUs (AMD EPYC).", "B3LYP single point, 3 runs (4 atoms, 7×7×7 k-mesh): from 44 s to 71 s (spin-polarised) on 16 vCPUs, summing to 2.7 min.", "B3LYP relaxation (4 atoms, 7×7×7 k-mesh, 5 steps): 94 s on 16 vCPUs (Intel Xeon).", "Together these used 73 vCPU-minutes."]}}